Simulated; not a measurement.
{"formula": "CdTe", "space_group": "P4_2/mnm", "property": "band gap under pressure", "method": {"name": "r²SCAN+rVV10, from cells of slightly less and more volume with the shape and atoms relaxed, at 0 K", "program": "dft", "known_error": "In our tests of r²SCAN on nine mostly stiff crystals without moments, the gap's dE/d ln V was on average 1.0 eV from the measured one and its dE/dP 7 meV per GPa, though a soft crystal's error per GPa can be many times that."}, "notes": ["The slopes leave out spin–orbit coupling, which can change them.", "The remaining notes are on the crystal's structure and ground state.", "The gap in r²SCAN+rVV10 is typically 20 to 30% too narrow, by our tests.", "With spin–orbit coupling a gap in r²SCAN+rVV10 is usually too narrow, so it needn't be nearer the real one than the gap without."], "caution": "Some of these results are doubtful; see the notes after them.", "structure": {"cell": {"a": 7.908, "c": 4.658}, "sites": [["Cd", "4f", 0.1742, 0.1742, 0], ["Te", "4g", 0.1871, 0.8129, 0]], "relaxed_in": "r²SCAN+rVV10", "starting_structure": "a calculated one from the Alexandria database"}, "values": {"gap_slope_with_pressure_meV_per_GPa": 71.4, "gap_slope_with_log_volume_eV": -2.68, "least_direct_gap_slope_with_log_volume_eV": -2.68, "hydrostatic_bulk_modulus_GPa": 37.6}, "measured": ["Measured on CdTe (cubic, F-43m): bulk modulus 42.4 GPa (298 K).", "Measured on CdTe (F-43m): bulk modulus 42.1 GPa.", "Measured on CdTe (F-43m): pressure slope of the gap 79 meV/GPa (electroreflection).", "Measured on CdTe (F-43m): pressure slope of the gap 80 meV/GPa (direct)."], "ground_state": {"method": "r²SCAN+rVV10", "program": "dft", "energy_above_hull_meV_per_atom": 55, "band_gap_eV": 1.31, "band_gap_with_spin_orbit_eV": 1.05, "magnetic_order": "none"}, "notes_on_the_results": {"notes": ["With 2% less and more volume (steps of 0.02 in ln V), and the shape and atoms relaxed, the pressure changes by +0.78 and −0.72 GPa, which is a bulk modulus of 37.6 GPa. Each 1% of volume changes a by 0.45% and c by 0.11%.", "The r²SCAN+rVV10 gap changes by +53 meV when squeezed and by −54 meV when stretched, so dE/d ln V is −2.68 eV and dE/dP is 71.4 meV per GPa.", "The gap stays direct, so the least direct gap has nearly the same slope.", "A small strain leads to a lower energy, so the structure may be unstable, and these results are for it with its symmetry kept.", "The remaining notes are on the crystal's structure and ground state.", "The crystal lies 55 meV per atom above another structure of this formula, a measured one (COD 9008840) in space group F-43m."]}, "run_times": {"this_property": ["r²SCAN+rVV10 relaxation in a fixed cell, 7 runs (8 atoms, 128 k-points): from 6 s (1 step) to 12 s (3 steps) on 16 vCPUs (AMD EPYC), summing to 64 s.", "r²SCAN+rVV10 single point with band energies, 3 runs (8 atoms, 45 k-points, bands at 31 k-points): 11 s each on 4 vCPUs (AMD EPYC), summing to 33 s.", "Together these used 19 vCPU-minutes."]}}